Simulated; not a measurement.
{"formula": "CsRb2PbBr5", "space_group": "Immm", "property": "orbital make-up of the electronic states", "method": {"name": "r²SCAN+rVV10, with Löwdin's projections of the states", "program": "our DFT code", "known_error": "In our tests on 61 crystals, our DFT code and VASP agreed within 0.05 eV on a centre and 1 point on a share nine times in ten, but another choice of orbitals often changes a share by 10 to 60% of itself, and typically moves a centre by 0.1 eV, or by 0.3 for an early metal's d and 0.7 for a metal's p."}, "notes": ["Our DFT code projects the states on free atoms' orbitals, made orthogonal by Löwdin's method, and our own script averages over energy, so counts and shares are approximate.", "A shell's centre is the mean energy of the middle 80% of its filled states, over all its element's atoms, and its marks are the means around their 10% and 90% points. Its count includes its share of the bonds, so a formally empty shell has one too.", "Energies are from the valence-band top, and states are counted down to −17 eV. A shell may have gaps between its marks, so its centre is a mean and needn't be a level. Weight in a distant band can pull a mark far out, and the centre too.", "The shares of the highest filled and the lowest empty state are means over any states that are degenerate with them. Those within 0.3 eV can differ, since a flatter band nearby can outweigh that state.", "The rest of the states lies in shells that aren't named, such as most elements' outer s, or in no orbital, as between the atoms. Most metals' empty p shells aren't projected on, so their neighbours' counts and shares take in part of that weight.", "The empty d shell of Cs isn't projected on, so the other atoms' shares take in part of that weight.", "These states are calculated without spin–orbit coupling, which would split Br 4p, Cs 5p, Pb 6p and Rb 4p.", "The remaining notes are on the crystal's structure and ground state.", "Without spin–orbit coupling, the gap in r²SCAN+rVV10 of a halide of Tl or Pb is typically about 10% too narrow.", "With spin–orbit coupling a gap in r²SCAN+rVV10 is usually too narrow, so it needn't be nearer the real one than the gap without."], "structure": {"cell": {"a": 5.715, "b": 8.024, "c": 16.556}, "sites": [["Cs", "2a", 0, 0, 0], ["Rb", "4j", 0.5, 0, 0.2968], ["Pb", "2c", 0.5, 0.5, 0], ["Br", "2d", 0.5, 0, 0.5], ["Br", "8l", 0, 0.254, 0.3671]], "relaxed_in": "r²SCAN+rVV10", "starting_structure": "a calculated one from the Alexandria database"}, "values": {"filled_shells": {"Cs 5p": {"electrons_per_atom": 6.0, "centre_eV": -8.0, "lower_mark_eV": -8.1, "upper_mark_eV": -7.9}, "Rb 4p": {"electrons_per_atom": 6.0, "centre_eV": -10.19, "lower_mark_eV": -10.2, "upper_mark_eV": -10.1}, "Pb 6s": {"electrons_per_atom": 2.0, "centre_eV": -6.52, "lower_mark_eV": -8.7, "upper_mark_eV": -0.5}, "Pb 6p": {"electrons_per_atom": 1.5, "centre_eV": null, "lower_mark_eV": null, "upper_mark_eV": -2.2}, "Br 4p": {"electrons_per_atom": 5.6, "centre_eV": -1.84, "lower_mark_eV": -3.1, "upper_mark_eV": -1.1}}, "shares_within_0.3_eV_of_the_valence_band_top_percent": {"Br 4p": 72, "Pb 6s": 25, "Pb 6p": 1, "the rest": 2}, "shares_within_0.3_eV_of_the_conduction_band_bottom_percent": {"Pb 6p": 79, "Br 4p": 6, "the rest": 15}, "shares_of_the_highest_filled_state_percent": {"Br 4p": 72, "Pb 6s": 26, "the rest": 1}, "shares_of_the_lowest_empty_state_percent": {"Pb 6p": 82, "Br 4p": 3, "the rest": 15}}, "ground_state": {"method": "r²SCAN+rVV10", "program": "our DFT code", "energy_above_hull_meV_per_atom": 55, "magnetic_order": "none"}, "notes_on_the_results": {"notes": ["Part of Pb 6p lies far down, among the s bands, which pull its lower mark down to −14.3 eV, and can pull its centre too, which comes out at −4.53 eV, so neither is given as a value.", "The highest energy at which Cs 5p holds most of the states is −7.91 eV, with no empty range between that and the next filled states. The highest energy at which Rb 4p holds most of the states is −10.11 eV, and the next band begins 2.05 eV above that."]}, "run_times": {"this_property": ["Our DFT code, r²SCAN+rVV10 single point with density of states (9 atoms, 5×5×5 k-mesh, 10×10×10 k-mesh for the density of states): 39 s on 16 vCPUs (Intel Xeon)."]}}